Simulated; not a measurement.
{"material": "Pd₅B₂ on GaN(0001)", "family": "contacts to nitride semiconductors", "design": {"semiconductor": "GaN", "face": "(0001)", "contact": "Pd5B2"}, "name": "Pd₅B₂ on GaN(0001)", "semiconductor": "GaN", "semiconductor_face": "(0001)", "contact": "Pd5B2", "contact_structure": "relaxed from COD 1525620", "contact_space_group": "C2/c", "spin": "none, so any magnetic order is left out", "terminating_element": null, "segregated_element": null, "method": "Periodic cells of alternating semiconductor and contact, each with two interfaces and its own orientation of the contact, which takes the strain. The learned potential PET-MAD chose each cell's endings and arrangement. Our DFT code then relaxed all but the semiconductor's middle in r²SCAN (PAW, 480 eV). A barrier joins r²SCAN's Fermi level to the bulk's HSE06 band edges through the electrostatic potential in that middle, with spin–orbit coupling in the valence edge. It is the named face's, and the interface energy is the mean of that face's and the opposite one's. The interface energy is against the bulk semiconductor and the strained contact, whose strain energy is the learned potential's, at the chemical potentials given, which are in the middle of any range that is left free, and against the pure element for any added atoms. That with no reservoir has each cell at the potentials that favour it least, of those that the two crystals allow. A relaxation has settled once its forces are under 0.12 eV/Å and the next step promises under 0.03 eV, or once they are under 0.35 eV/Å and two steps have gained under 0.03 eV.", "check_against_measurements": {"summary": "This method failed its comparison with measurements on such contacts. Against published electron barriers of 13 contacts on GaN and AlN, it was 1.16 eV off (root mean square), though studies of n-type and p-type layers differ by more than that among themselves. Within one study, the difference between two contacts was 1.00 eV off, which is worse than the 0.42 eV of predicting none. AlGaN₂, BN, most compounds and interface energies are unchecked. That comparison came before the search was made to favour stoichiometric faces, and a rerun of most of its cases was still worse than predicting none. The calculated gaps of GaN and AlN are 3.15 and 5.61 eV, against a measured 3.43 (Liu et al., MRS Proceedings) and 6.02 (Physical Review B 82, 075208, 2010). So these values are this method's, and aren't known to be a real contact's.", "properties": {}}, "notes": ["on this polar face the barrier is rough, as the potential's slope in the semiconductor's middle is followed in a straight line to the face", "every interface is clean and at 0 K; the search lets the outer 3 to 4 Å of each crystal mix, which for a reactive metal can take up most or all of the contact, as that may be only 11 Å thick", "the search is short and can miss the lowest arrangement, and the barriers have no image lowering or band bending", "the k-mesh is shifted to leave out the zone's centre, so states at a band's very edge aren't sampled; a negative barrier means that the Fermi level lies in the band, and its size is rough", "VASP supplied the band edges' small steps from the k-mesh to the true extrema, and the spin–orbit shift", "in choosing the cells, any more or less N than a stoichiometric face has was priced at whichever end of the semiconductor's range of chemical potentials favours it least", "the search could add or remove outer atoms, so the element that meets the contact needn't be the one that usually ends this face"], "electron_barrier_eV": 1.22, "hole_barrier_eV": 1.93, "hse06_band_gap_eV": 3.15, "interface_energy_J_per_m2": 1.27, "interface_energy_with_no_reservoir_J_per_m2": 1.33, "values_are": "means over the cells", "cells_without_a_result": 0, "barrier_standard_error_eV": 0.19, "barrier_standard_error_is": "from the 0.27 eV by which such a contact's cells usually scatter", "chemical_potentials_against_the_elements_eV": {"Ga": -0.65, "N": -0.65, "Pd": -0.19, "B": -0.47}, "cells": [{"contact_face": "(100)", "contact_strains_percent": [0.7, -3.7], "area_angstrom2": 52.8, "formula": "B19Ga54N54Pd48", "electron_barrier_eV": 1.17, "hole_barrier_eV": 1.98, "interface_energy_J_per_m2": 1.28, "rough_electron_barrier_at_the_opposite_face_eV": 0.94, "k_mesh": [6, 4, 1], "largest_force_eV_per_angstrom": 0.115, "relaxation_settled": true, "thickest_mixed_layer_angstrom": 0.0, "contact_atoms": 67, "contact_atoms_over_3.6_angstrom_from_the_semiconductors": 48, "structure_from_the_learned_potential": {"lattice_angstrom": [[0.0, 5.523, 0.0], [-9.565, 0.0, 0.0], [1.103, -0.593, 39.486]], "species": ["B", "B", "B", "Pd", "Pd", "Pd", "B", "Pd", "Pd", "Pd", "Pd", "Pd", "Pd", "Pd", "Pd", "Pd", "B", "B", "B", "N", "N", "N", "N", "N", "N", "Ga", "Ga", "Ga", "Ga", "Ga", "Ga", "N", "N", "N", "N", "N", "N", "Ga", "Ga", "Ga", "Ga", "Ga", "Ga", "N", "N", "N", "N", "N", "N", "Ga", "Ga", "Ga", "Ga", "Ga", "Ga", "N", "N", "N", "N", "N", "N", "Ga", "Ga", "Ga", "Ga", "Ga", "Ga", "N", "N", "N", "N", "N", "N", "Ga", "Ga", "Ga", "Ga", "Ga", "Ga", "N", "N", "N", "N", "N", "N", "Ga", "Ga", "Ga", "Ga", "Ga", "Ga", "N", "N", "N", "N", "N", "N", "Ga", "Ga", "Ga", "Ga", "Ga", "Ga", "N", "N", "N", "N", "N", "N", "Ga", "Ga", "Ga", "Ga", "Ga", "Ga", "N", "N", "N", "N", "N", "N", "Ga", "Ga", "Ga", "Ga", "Ga", "Ga", "Pd", "Pd", "Pd", "Pd", "Pd", "Pd", "Pd", "Pd", "B", "B", "B", "B", "Pd", "Pd", "Pd", "Pd", "Pd", "Pd", "Pd", "Pd", "B", "B", "B", "B", "Pd", "Pd", "Pd", "Pd", "Pd", "Pd", "Pd", "Pd", "Pd", "Pd", "Pd", "Pd", "B", "B", "B", "B", "Pd", "Pd", "Pd", "Pd", "Pd", "Pd", "Pd", "Pd"], "cartesian_positions_angstrom": [[-9.269, 0.275, -15.364], [-2.707, 3.048, -15.234], [-7.45, 3.044, -15.289], [-6.427, 5.006, -15.325], [-5.508, 2.177, -15.234], [-0.804, 2.201, -15.247], [-4.47, 0.247, -15.039], [-1.638, 4.978, -15.191], [-8.702, 4.205, -13.989], [-8.13, 1.472, -13.828], [-3.274, 1.466, -13.632], [-3.74, 4.206, -13.591], [-6.348, 3.419, -13.011], [-5.726, 0.62, -12.808], [-0.927, 0.169, -12.631], [-0.986, 2.879, -12.596], [-4.695, 2.486, -12.171], [-8.384, 2.776, -12.14], [-2.931, 5.521, -12.059], [-8.024, 2.767, -10.756], [-4.726, 2.721, -10.74], [-6.351, 0.006, -10.745], [-3.165, 5.495, -10.657], [-0.043, 0.025, -10.639], [-1.577, 2.773, -10.555], [-7.978, 4.68, -10.156], [-6.395, 1.803, -10.107], [-4.817, 4.604, -10.095], [-3.121, 1.847, -10.011], [-0.046, 1.806, -9.981], [-1.529, 4.568, -9.96], [-6.38, 1.857, -8.156], [-7.966, 4.607, -8.164], [-4.777, 4.593, -8.142], [-3.193, 1.83, -8.082], [-9.55, 1.842, -8.049], [-1.596, 4.604, -8.032], [-6.38, 0.004, -7.497], [-4.79, 2.763, -7.467], [-7.96, 2.784, -7.468], [-9.544, 5.517, -7.44], [-1.591, 2.755, -7.423], [-3.199, 5.512, -7.438], [-6.376, 0.004, -5.538], [-7.962, 2.767, -5.518], [-3.195, -0.002, -5.498], [-4.786, 2.762, -5.521], [0.009, -0.003, -5.496], [-1.596, 2.757, -5.486], [-7.962, 4.604, -4.864], [0.008, 1.842, -4.865], [-4.79, 4.602, -4.867], [-6.376, 1.84, -4.87], [-1.592, 4.604, -4.862], [-3.193, 1.841, -4.861], [-7.971, 4.602, -2.917], [0.0, 1.841, -2.917], [-4.783, 4.602, -2.917], [-6.377, 1.841, -2.917], [-1.594, 4.602, -2.917], [-3.188, 1.841, -2.917], [-6.377, 0.0, -2.277], [-7.971, 2.761, -2.277], [-3.188, 0.0, -2.277], [-4.783, 2.761, -2.277], [0.0, 0.0, -2.277], [-1.594, 2.761, -2.277], [-6.377, 0.0, -0.32], [-7.971, 2.761, -0.32], [-3.188, 0.0, -0.32], [-4.783, 2.761, -0.32], [0.0, 0.0, -0.32], [-1.594, 2.761, -0.32], [-7.971, 4.602, 0.32], [0.0, 1.841, 0.32], [-4.783, 4.602, 0.32], [-6.377, 1.841, 0.32], [-1.594, 4.602, 0.32], [-3.188, 1.841, 0.32], [-7.971, 4.602, 2.277], [0.0, 1.841, 2.277], [-4.783, 4.602, 2.277], [-6.377, 1.841, 2.277], [-1.594, 4.602, 2.277], [-3.188, 1.841, 2.277], [-6.377, 0.0, 2.917], [-7.971, 2.761, 2.917], [-3.188, 0.0, 2.917], [-4.783, 2.761, 2.917], [0.0, 0.0, 2.917], [-1.594, 2.761, 2.917], [-6.381, -0.0, 4.878], [-7.97, 2.763, 4.878], [-3.19, -0.001, 4.875], [-4.786, 2.761, 4.875], [-0.001, -0.0, 4.875], [-1.596, 2.758, 4.875], [-7.974, 4.603, 5.511], [0.001, 1.84, 5.504], [-4.785, 4.602, 5.504], [-6.378, 1.841, 5.51], [-1.594, 4.601, 5.503], [-3.192, 1.841, 5.505], [-1.598, 4.601, 7.462], [-9.565, 1.837, 7.464], [-3.19, 1.84, 7.464], [-4.789, 4.598, 7.463], [-6.38, 1.845, 7.475], [-7.973, 4.606, 7.478], [-3.194, -0.003, 8.082], [-1.593, 2.76, 8.084], [-7.979, 2.762, 8.093], [-6.373, 0.004, 8.093], [-0.011, 0.001, 8.097], [-4.78, 2.763, 8.097], [-1.584, 2.746, 10.04], [-3.204, 5.506, 10.038], [-0.023, 5.515, 10.066], [-4.775, 2.756, 10.067], [-7.995, 2.762, 10.069], [-6.362, 0.004, 10.067], [-3.185, 1.82, 10.706], [-7.99, 4.621, 10.697], [-1.608, 4.578, 10.724], [-6.367, 1.856, 10.716], [-0.014, 1.825, 10.754], [-4.777, 4.591, 10.753], [-7.3, 3.136, 12.766], [-7.197, 0.381, 12.789], [-2.376, 0.542, 12.828], [-2.562, 3.308, 12.827], [-0.073, 4.585, 13.324], [-4.864, 4.602, 13.343], [-4.86, 1.834, 13.323], [-0.078, 1.838, 13.349], [-6.061, 3.205, 14.367], [-8.46, 0.448, 14.376], [-1.259, 3.234, 14.393], [-3.688, 0.465, 14.388], [-2.41, 4.666, 15.441], [-2.536, 1.901, 15.436], [-7.311, 1.879, 15.413], [-7.207, 4.636, 15.414], [-4.913, 3.264, 16.162], [-0.141, 3.242, 16.195], [-4.826, 0.5, 16.17], [-9.594, 0.486, 16.18], [-5.829, 4.59, 17.472], [-1.052, 4.597, 17.492], [-8.726, 1.814, 17.521], [-3.884, 1.841, 17.46], [-6.937, 0.848, 17.95], [-2.123, 0.865, 17.992], [-7.596, 3.603, 17.948], [-2.816, 3.623, 17.994], [-5.187, 2.789, 18.973], [-0.398, 2.82, 19.005], [-9.334, 0.023, 19.007], [-4.557, 0.053, 18.961], [-7.724, 2.031, 20.391], [-2.931, 2.046, 20.447], [-6.804, 4.806, 20.374], [-2.038, 4.809, 20.463], [-5.775, 1.213, 20.472], [-0.992, 1.213, 20.427], [-8.737, 3.957, 20.568], [-3.978, 3.978, 20.403], [-0.528, 2.807, 21.779], [-5.224, 2.824, 21.755], [-9.301, 0.078, 21.782], [-4.481, 0.055, 21.731], [-7.655, 3.603, 22.793], [-2.875, 3.611, 23.025], [-6.886, 0.863, 22.871], [-2.137, 0.808, 23.0]]}, "structure_relaxed_in_r2scan": {"lattice_angstrom": [[0.0, 5.523, 0.0], [-9.565, 0.0, 0.0], [1.139, -0.661, 39.497]], "species": ["B", "B", "B", "Pd", "Pd", "Pd", "B", "Pd", "Pd", "Pd", "Pd", "Pd", "Pd", "Pd", "Pd", "Pd", "B", "B", "B", "N", "N", "N", "N", "N", "N", "Ga", "Ga", "Ga", "Ga", "Ga", "Ga", "N", "N", "N", "N", "N", "N", "Ga", "Ga", "Ga", "Ga", "Ga", "Ga", "N", "N", "N", "N", "N", "N", "Ga", "Ga", "Ga", "Ga", "Ga", "Ga", "N", "N", "N", "N", "N", "N", "Ga", "Ga", "Ga", "Ga", "Ga", "Ga", "N", "N", "N", "N", "N", "N", "Ga", "Ga", "Ga", "Ga", "Ga", "Ga", "N", "N", "N", "N", "N", "N", "Ga", "Ga", "Ga", "Ga", "Ga", "Ga", "N", "N", "N", "N", "N", "N", "Ga", "Ga", "Ga", "Ga", "Ga", "Ga", "N", "N", "N", "N", "N", "N", "Ga", "Ga", "Ga", "Ga", "Ga", "Ga", "N", "N", "N", "N", "N", "N", "Ga", "Ga", "Ga", "Ga", "Ga", "Ga", "Pd", "Pd", "Pd", "Pd", "Pd", "Pd", "Pd", "Pd", "B", "B", "B", "B", "Pd", "Pd", "Pd", "Pd", "Pd", "Pd", "Pd", "Pd", "B", "B", "B", "B", "Pd", "Pd", "Pd", "Pd", "Pd", "Pd", "Pd", "Pd", "Pd", "Pd", "Pd", "Pd", "B", "B", "B", "B", "Pd", "Pd", "Pd", "Pd", "Pd", "Pd", "Pd", "Pd"], "cartesian_positions_angstrom": [[-9.272, 0.269, -15.282], [-2.72, 3.039, -15.235], [-7.495, 3.043, -15.254], [-6.467, 4.997, -15.372], [-5.551, 2.179, -15.282], [-0.818, 2.181, -15.248], [-4.544, 0.261, -14.943], [-1.642, 4.947, -15.252], [-8.71, 4.208, -13.938], [-8.126, 1.488, -13.784], [-3.284, 1.512, -13.621], [-3.705, 4.232, -13.577], [-6.337, 3.44, -13.031], [-5.702, 0.606, -12.851], [-0.986, 0.215, -12.673], [-0.975, 2.911, -12.606], [-4.71, 2.497, -12.186], [-8.306, 2.794, -12.122], [-2.93, 5.491, -12.053], [-8.025, 2.762, -10.723], [-4.733, 2.715, -10.745], [-6.353, 0.004, -10.735], [-3.167, 5.497, -10.649], [-0.051, 0.018, -10.655], [-1.578, 2.766, -10.569], [-7.985, 4.689, -10.153], [-6.39, 1.799, -10.098], [-4.821, 4.6, -10.092], [-3.128, 1.847, -10.015], [-0.052, 1.797, -9.991], [-1.531, 4.563, -9.973], [-6.378, 1.854, -8.144], [-7.968, 4.606, -8.153], [-4.776, 4.589, -8.134], [-3.194, 1.829, -8.081], [-9.552, 1.84, -8.048], [-1.596, 4.6, -8.034], [-6.38, -0.001, -7.498], [-4.789, 2.76, -7.463], [-7.962, 2.78, -7.468], [-9.546, 5.514, -7.443], [-1.591, 2.753, -7.428], [-3.198, 5.51, -7.441], [-6.375, 0.003, -5.536], [-7.963, 2.766, -5.515], [-3.195, -0.003, -5.498], [-4.785, 2.761, -5.515], [0.008, -0.004, -5.496], [-1.596, 2.755, -5.488], [-7.962, 4.603, -4.866], [0.008, 1.841, -4.867], [-4.789, 4.602, -4.868], [-6.377, 1.839, -4.871], [-1.592, 4.602, -4.864], [-3.193, 1.839, -4.862], [-7.971, 4.602, -2.917], [0.0, 1.841, -2.917], [-4.783, 4.602, -2.917], [-6.377, 1.841, -2.917], [-1.594, 4.602, -2.917], [-3.188, 1.841, -2.917], [-6.377, 0.0, -2.277], [-7.971, 2.761, -2.277], [-3.188, 0.0, -2.277], [-4.783, 2.761, -2.277], [0.0, 0.0, -2.277], [-1.594, 2.761, -2.277], [-6.377, 0.0, -0.32], [-7.971, 2.761, -0.32], [-3.188, 0.0, -0.32], [-4.783, 2.761, -0.32], [0.0, 0.0, -0.32], [-1.594, 2.761, -0.32], [-7.971, 4.602, 0.32], [0.0, 1.841, 0.32], [-4.783, 4.602, 0.32], [-6.377, 1.841, 0.32], [-1.594, 4.602, 0.32], [-3.188, 1.841, 0.32], [-7.971, 4.602, 2.277], [0.0, 1.841, 2.277], [-4.783, 4.602, 2.277], [-6.377, 1.841, 2.277], [-1.594, 4.602, 2.277], [-3.188, 1.841, 2.277], [-6.377, 0.0, 2.917], [-7.971, 2.761, 2.917], [-3.188, 0.0, 2.917], [-4.783, 2.761, 2.917], [0.0, 0.0, 2.917], [-1.594, 2.761, 2.917], [-6.378, 0.008, 4.874], [-7.971, 2.77, 4.874], [-3.19, 0.005, 4.871], [-4.784, 2.768, 4.872], [0.001, 0.006, 4.872], [-1.594, 2.766, 4.871], [-7.971, 4.611, 5.513], [0.001, 1.847, 5.506], [-4.784, 4.609, 5.507], [-6.378, 1.85, 5.512], [-1.594, 4.609, 5.504], [-3.19, 1.848, 5.506], [-1.596, 4.614, 7.456], [-9.563, 1.852, 7.461], [-3.19, 1.853, 7.459], [-4.786, 4.614, 7.462], [-6.379, 1.858, 7.472], [-7.971, 4.618, 7.474], [-3.19, 0.01, 8.092], [-1.593, 2.772, 8.092], [-7.977, 2.776, 8.103], [-6.372, 0.017, 8.104], [-0.009, 0.013, 8.104], [-4.778, 2.776, 8.105], [-1.581, 2.758, 10.039], [-3.198, 5.519, 10.043], [-0.019, 5.532, 10.061], [-4.772, 2.776, 10.063], [-7.99, 2.775, 10.074], [-6.359, 0.02, 10.073], [-3.184, 1.837, 10.723], [-7.988, 4.634, 10.71], [-1.599, 4.588, 10.747], [-6.359, 1.872, 10.737], [-0.012, 1.838, 10.782], [-4.772, 4.606, 10.784], [-7.301, 3.153, 12.784], [-7.21, 0.402, 12.795], [-2.391, 0.564, 12.834], [-2.563, 3.335, 12.836], [-0.074, 4.628, 13.318], [-4.872, 4.643, 13.353], [-4.869, 1.876, 13.322], [-0.092, 1.878, 13.354], [-6.037, 3.242, 14.379], [-8.494, 0.49, 14.38], [-1.236, 3.288, 14.395], [-3.718, 0.516, 14.393], [-2.45, 4.685, 15.405], [-2.507, 1.922, 15.394], [-7.295, 1.894, 15.396], [-7.243, 4.652, 15.384], [-4.888, 3.456, 16.168], [-0.107, 3.454, 16.19], [-4.86, 0.698, 16.175], [-9.64, 0.691, 16.179], [-6.016, 4.822, 17.209], [-1.221, 4.826, 17.249], [-8.533, 2.06, 17.241], [-3.726, 2.067, 17.222], [-7.127, 0.826, 18.065], [-2.338, 0.836, 18.09], [-7.404, 3.587, 18.066], [-2.625, 3.598, 18.09], [-5.024, 2.504, 18.936], [-0.261, 2.524, 18.955], [-9.494, -0.247, 18.96], [-4.725, -0.252, 18.919], [-7.685, 1.928, 20.536], [-2.876, 1.945, 20.591], [-6.87, 4.698, 20.534], [-2.085, 4.706, 20.591], [-5.758, 1.063, 20.36], [-0.96, 1.068, 20.389], [-8.81, 3.829, 20.438], [-4.003, 3.834, 20.356], [-0.506, 2.719, 21.756], [-5.238, 2.736, 21.713], [-9.286, -0.019, 21.752], [-4.495, -0.017, 21.696], [-7.676, 3.49, 22.887], [-2.889, 3.525, 23.077], [-6.873, 0.756, 22.946], [-2.107, 0.7, 23.058]]}}, {"contact_face": "(310)", "contact_strains_percent": [3.5, -5.2], "area_angstrom2": 52.8, "formula": "B15Ga55N54Pd38", "electron_barrier_eV": 1.28, "hole_barrier_eV": 1.87, "interface_energy_J_per_m2": 1.26, "rough_electron_barrier_at_the_opposite_face_eV": 0.79, "k_mesh": [6, 4, 1], "largest_force_eV_per_angstrom": 0.108, "relaxation_settled": true, "thickest_mixed_layer_angstrom": 0.5, "contact_atoms": 53, "contact_atoms_over_3.6_angstrom_from_the_semiconductors": 35, "structure_from_the_learned_potential": {"lattice_angstrom": [[0.0, 5.523, 0.0], [-9.565, 0.0, 0.0], [2.54, -2.577, 36.926]], "species": ["Pd", "Pd", "Pd", "B", "Pd", "Pd", "Pd", "Pd", "Pd", "Pd", "Ga", "B", "B", "B", "N", "N", "N", "N", "N", "N", "Ga", "Ga", "Ga", "Ga", "Ga", "Ga", "N", "N", "N", "N", "N", "N", "Ga", "Ga", "Ga", "Ga", "Ga", "Ga", "N", "N", "N", "N", "N", "N", "Ga", "Ga", "Ga", "Ga", "Ga", "Ga", "N", "N", "N", "N", "N", "N", "Ga", "Ga", "Ga", "Ga", "Ga", "Ga", "N", "N", "N", "N", "N", "N", "Ga", "Ga", "Ga", "Ga", "Ga", "Ga", "N", "N", "N", "N", "N", "N", "Ga", "Ga", "Ga", "Ga", "Ga", "Ga", "N", "N", "N", "N", "N", "N", "Ga", "Ga", "Ga", "Ga", "Ga", "Ga", "N", "N", "N", "N", "N", "N", "Ga", "Ga", "Ga", "Ga", "Ga", "Ga", "N", "N", "N", "N", "N", "N", "Ga", "Ga", "Ga", "Ga", "Ga", "Ga", "Pd", "Pd", "Pd", "Pd", "Pd", "Pd", "B", "Pd", "Pd", "B", "B", "Pd", "Pd", "Pd", "B", "Pd", "Pd", "Pd", "Pd", "B", "Pd", "Pd", "Pd", "B", "B", "Pd", "Pd", "Pd", "B", "Pd", "Pd", "Pd", "Pd", "B", "Pd", "Pd", "Pd", "B", "B", "Pd"], "cartesian_positions_angstrom": [[-2.325, 4.86, -15.368], [-4.424, 1.436, -14.925], [-1.651, 2.106, -14.824], [-7.146, 4.786, -14.542], [-9.098, 4.062, -13.619], [-8.867, 1.28, -13.55], [-6.498, 2.836, -13.532], [-3.793, 3.695, -13.443], [-6.229, 5.595, -12.989], [-2.093, 0.193, -12.771], [-1.584, 2.914, -12.538], [-8.063, 2.726, -12.162], [-0.148, 5.46, -12.087], [-4.985, 2.845, -12.097], [-8.013, 2.749, -10.737], [-6.354, 5.516, -10.726], [-4.827, 2.738, -10.711], [-9.546, 5.508, -10.664], [-3.117, 0.019, -10.706], [-1.593, 2.782, -10.611], [-4.74, 4.688, -10.128], [-7.891, 4.622, -10.072], [-3.17, 1.804, -10.062], [-6.409, 1.766, -10.055], [-0.039, 1.846, -10.005], [-1.637, 4.604, -9.972], [-4.768, 4.606, -8.148], [-7.966, 4.593, -8.125], [-6.386, 1.848, -8.12], [-3.198, 1.849, -8.112], [-9.559, 1.834, -8.088], [-1.581, 4.604, -8.053], [-6.362, 5.517, -7.474], [-4.785, 2.778, -7.474], [-3.195, 0.007, -7.45], [-1.603, 2.756, -7.437], [-7.966, 2.765, -7.443], [-9.547, 5.513, -7.434], [-6.372, 0.0, -5.526], [-7.97, 2.763, -5.509], [-3.191, 0.002, -5.508], [-4.785, 2.763, -5.525], [0.008, -0.001, -5.501], [-1.594, 2.757, -5.502], [-7.962, 4.604, -4.86], [0.002, 1.841, -4.858], [-4.782, 4.601, -4.864], [-6.373, 1.84, -4.866], [-1.594, 4.604, -4.862], [-3.193, 1.842, -4.862], [-7.971, 4.602, -2.917], [0.0, 1.841, -2.917], [-4.783, 4.602, -2.917], [-6.377, 1.841, -2.917], [-1.594, 4.602, -2.917], [-3.188, 1.841, -2.917], [-6.377, 0.0, -2.277], [-7.971, 2.761, -2.277], [-3.188, 0.0, -2.277], [-4.783, 2.761, -2.277], [0.0, 0.0, -2.277], [-1.594, 2.761, -2.277], [-6.377, 0.0, -0.32], [-7.971, 2.761, -0.32], [-3.188, 0.0, -0.32], [-4.783, 2.761, -0.32], [0.0, 0.0, -0.32], [-1.594, 2.761, -0.32], [-7.971, 4.602, 0.32], [0.0, 1.841, 0.32], [-4.783, 4.602, 0.32], [-6.377, 1.841, 0.32], [-1.594, 4.602, 0.32], [-3.188, 1.841, 0.32], [-7.971, 4.602, 2.277], [0.0, 1.841, 2.277], [-4.783, 4.602, 2.277], [-6.377, 1.841, 2.277], [-1.594, 4.602, 2.277], [-3.188, 1.841, 2.277], [-6.377, 0.0, 2.917], [-7.971, 2.761, 2.917], [-3.188, 0.0, 2.917], [-4.783, 2.761, 2.917], [0.0, 0.0, 2.917], [-1.594, 2.761, 2.917], [-6.368, 0.0, 4.875], [-7.965, 2.757, 4.872], [-3.198, 0.002, 4.877], [-4.783, 2.763, 4.877], [-0.004, -0.003, 4.878], [-1.603, 2.76, 4.878], [-7.96, 4.601, 5.486], [-0.0, 1.847, 5.488], [-4.782, 4.596, 5.522], [-6.367, 1.838, 5.511], [-1.609, 4.605, 5.498], [-3.199, 1.838, 5.514], [-7.952, 4.599, 7.438], [-6.359, 1.838, 7.475], [-9.565, 1.853, 7.45], [-1.621, 4.608, 7.466], [-4.784, 4.59, 7.489], [-3.207, 1.836, 7.484], [-9.557, 5.512, 8.001], [-1.61, 2.76, 8.057], [-7.952, 2.763, 8.063], [-6.371, 0.0, 8.11], [-3.216, 0.007, 8.13], [-4.784, 2.763, 8.161], [-9.544, 5.493, 9.939], [-1.64, 2.746, 10.032], [-7.946, 2.762, 10.032], [-6.373, 5.518, 10.063], [-3.243, 0.01, 10.124], [-4.785, 2.76, 10.149], [-9.532, 1.786, 10.55], [-1.602, 4.677, 10.603], [-7.971, 4.604, 10.69], [-3.22, 1.829, 10.845], [-6.374, 1.813, 10.801], [-4.829, 4.604, 10.841], [-1.204, 2.995, 12.342], [-8.113, 2.118, 12.789], [-0.678, 0.226, 12.773], [-7.61, 4.873, 13.149], [-5.571, 1.254, 13.242], [-5.049, 3.976, 13.304], [-9.372, 3.886, 13.539], [-2.943, 1.483, 13.734], [-2.471, 4.328, 14.342], [-4.304, 0.014, 14.467], [-8.11, 1.045, 14.651], [-0.375, 2.33, 14.88], [-7.052, 2.874, 15.193], [-9.436, 5.054, 15.328], [-2.512, 2.643, 15.532], [-6.566, 0.073, 15.722], [-4.484, 1.875, 15.936], [-4.151, 4.547, 16.405], [-2.073, 0.866, 16.712], [-6.099, 3.71, 16.844], [-8.664, 1.418, 17.14], [-1.493, 3.627, 17.171], [-8.18, 4.089, 17.648], [-0.409, 5.408, 17.667], [-4.354, 0.744, 17.804], [-6.183, 2.034, 18.08], [-3.599, 2.587, 18.638], [-5.671, 4.814, 18.619], [-8.533, 2.576, 19.07], [-3.009, 5.324, 19.221], [-0.879, 1.566, 19.176], [-0.446, 4.309, 19.646], [-7.882, 0.611, 19.745], [-2.425, 3.485, 20.153], [-5.298, 1.124, 20.746], [-7.103, 3.282, 20.498], [-4.522, 3.922, 21.192], [-6.645, 5.173, 21.245], [-0.807, 0.498, 21.156], [-2.663, 1.746, 21.257]]}, "structure_relaxed_in_r2scan": {"lattice_angstrom": [[0.0, 5.523, 0.0], [-9.565, 0.0, 0.0], [2.57, -2.691, 36.871]], "species": ["Pd", "Pd", "Pd", "B", "Pd", "Pd", "Pd", "Pd", "Pd", "Pd", "Ga", "B", "B", "B", "N", "N", "N", "N", "N", "N", "Ga", "Ga", "Ga", "Ga", "Ga", "Ga", "N", "N", "N", "N", "N", "N", "Ga", "Ga", "Ga", "Ga", "Ga", "Ga", "N", "N", "N", "N", "N", "N", "Ga", "Ga", "Ga", "Ga", "Ga", "Ga", "N", "N", "N", "N", "N", "N", "Ga", "Ga", "Ga", "Ga", "Ga", "Ga", "N", "N", "N", "N", "N", "N", "Ga", "Ga", "Ga", "Ga", "Ga", "Ga", "N", "N", "N", "N", "N", "N", "Ga", "Ga", "Ga", "Ga", "Ga", "Ga", "N", "N", "N", "N", "N", "N", "Ga", "Ga", "Ga", "Ga", "Ga", "Ga", "N", "N", "N", "N", "N", "N", "Ga", "Ga", "Ga", "Ga", "Ga", "Ga", "N", "N", "N", "N", "N", "N", "Ga", "Ga", "Ga", "Ga", "Ga", "Ga", "Pd", "Pd", "Pd", "Pd", "Pd", "Pd", "B", "Pd", "Pd", "B", "B", "Pd", "Pd", "Pd", "B", "Pd", "Pd", "Pd", "Pd", "B", "Pd", "Pd", "Pd", "B", "B", "Pd", "Pd", "Pd", "B", "Pd", "Pd", "Pd", "Pd", "B", "Pd", "Pd", "Pd", "B", "B", "Pd"], "cartesian_positions_angstrom": [[-2.367, 4.937, -15.387], [-4.505, 1.53, -14.925], [-1.714, 2.164, -14.834], [-7.223, 4.915, -14.45], [-9.142, 4.04, -13.572], [-8.873, 1.254, -13.545], [-6.545, 2.914, -13.528], [-3.816, 3.758, -13.439], [-6.117, 5.658, -12.975], [-1.995, 0.184, -12.816], [-1.618, 2.876, -12.529], [-8.1, 2.692, -12.172], [-0.106, 5.473, -12.066], [-4.994, 2.844, -12.127], [-8.019, 2.737, -10.732], [-6.351, 5.513, -10.695], [-4.832, 2.732, -10.726], [-9.54, 5.498, -10.634], [-3.122, 0.01, -10.687], [-1.604, 2.769, -10.593], [-4.739, 4.673, -10.138], [-7.888, 4.605, -10.078], [-3.184, 1.795, -10.07], [-6.414, 1.769, -10.067], [-0.042, 1.836, -10.004], [-1.636, 4.597, -9.985], [-4.769, 4.596, -8.134], [-7.965, 4.586, -8.116], [-6.388, 1.845, -8.114], [-3.202, 1.845, -8.101], [-9.561, 1.829, -8.076], [-1.58, 4.6, -8.046], [-6.361, 5.512, -7.487], [-4.788, 2.77, -7.474], [-3.196, -0.0, -7.462], [-1.607, 2.752, -7.447], [-7.966, 2.759, -7.448], [-9.547, 5.506, -7.442], [-6.374, -0.002, -5.524], [-7.97, 2.76, -5.502], [-3.19, -0.001, -5.506], [-4.786, 2.761, -5.514], [0.008, -0.004, -5.496], [-1.595, 2.754, -5.498], [-7.962, 4.602, -4.866], [0.001, 1.839, -4.864], [-4.783, 4.601, -4.872], [-6.374, 1.837, -4.872], [-1.595, 4.601, -4.87], [-3.194, 1.839, -4.869], [-7.971, 4.602, -2.917], [0.0, 1.841, -2.917], [-4.783, 4.602, -2.917], [-6.377, 1.841, -2.917], [-1.594, 4.602, -2.917], [-3.188, 1.841, -2.917], [-6.377, 0.0, -2.277], [-7.971, 2.761, -2.277], [-3.188, 0.0, -2.277], [-4.783, 2.761, -2.277], [0.0, 0.0, -2.277], [-1.594, 2.761, -2.277], [-6.377, 0.0, -0.32], [-7.971, 2.761, -0.32], [-3.188, 0.0, -0.32], [-4.783, 2.761, -0.32], [0.0, 0.0, -0.32], [-1.594, 2.761, -0.32], [-7.971, 4.602, 0.32], [0.0, 1.841, 0.32], [-4.783, 4.602, 0.32], [-6.377, 1.841, 0.32], [-1.594, 4.602, 0.32], [-3.188, 1.841, 0.32], [-7.971, 4.602, 2.277], [0.0, 1.841, 2.277], [-4.783, 4.602, 2.277], [-6.377, 1.841, 2.277], [-1.594, 4.602, 2.277], [-3.188, 1.841, 2.277], [-6.377, 0.0, 2.917], [-7.971, 2.761, 2.917], [-3.188, 0.0, 2.917], [-4.783, 2.761, 2.917], [0.0, 0.0, 2.917], [-1.594, 2.761, 2.917], [-6.365, 0.002, 4.867], [-7.96, 2.757, 4.863], [-3.193, 0.002, 4.868], [-4.779, 2.762, 4.867], [0.001, -0.002, 4.87], [-1.599, 2.761, 4.869], [-7.956, 4.6, 5.496], [0.004, 1.85, 5.498], [-4.778, 4.596, 5.529], [-6.363, 1.84, 5.522], [-1.606, 4.606, 5.507], [-3.196, 1.839, 5.522], [-7.945, 4.597, 7.436], [-6.352, 1.84, 7.472], [-9.557, 1.856, 7.446], [-1.614, 4.61, 7.459], [-4.775, 4.59, 7.478], [-3.198, 1.838, 7.475], [-9.549, 5.513, 8.018], [-1.604, 2.761, 8.078], [-7.944, 2.762, 8.092], [-6.359, -0.001, 8.126], [-3.212, 0.009, 8.149], [-4.773, 2.763, 8.18], [-9.523, 5.498, 9.938], [-1.618, 2.751, 10.028], [-7.933, 2.763, 10.047], [-6.352, 5.518, 10.059], [-3.231, 0.012, 10.118], [-4.763, 2.758, 10.146], [-9.529, 1.789, 10.584], [-1.586, 4.687, 10.626], [-7.947, 4.611, 10.723], [-3.198, 1.827, 10.885], [-6.345, 1.809, 10.844], [-4.816, 4.599, 10.881], [-1.215, 3.037, 12.36], [-8.108, 2.153, 12.786], [-0.647, 0.274, 12.786], [-7.581, 4.9, 13.183], [-5.588, 1.278, 13.27], [-5.008, 3.978, 13.334], [-9.331, 3.893, 13.532], [-2.937, 1.488, 13.696], [-2.451, 4.362, 14.346], [-4.296, 0.054, 14.445], [-8.09, 1.073, 14.619], [-0.366, 2.344, 14.857], [-7.068, 2.911, 15.189], [-9.418, 5.07, 15.309], [-2.508, 2.652, 15.514], [-6.591, 0.087, 15.776], [-4.483, 1.884, 15.913], [-4.149, 4.565, 16.375], [-2.054, 0.853, 16.651], [-6.07, 3.682, 16.829], [-8.678, 1.417, 17.133], [-1.486, 3.598, 17.144], [-8.206, 4.067, 17.658], [-0.405, 5.39, 17.646], [-4.394, 0.744, 17.762], [-6.207, 2.026, 18.07], [-3.651, 2.616, 18.593], [-5.696, 4.815, 18.589], [-8.588, 2.552, 19.08], [-3.066, 5.366, 19.199], [-0.912, 1.562, 19.132], [-0.515, 4.312, 19.625], [-7.884, 0.558, 19.7], [-2.475, 3.482, 20.107], [-5.3, 1.086, 20.764], [-7.109, 3.254, 20.466], [-4.537, 3.878, 21.125], [-6.683, 5.16, 21.23], [-0.853, 0.483, 21.137], [-2.665, 1.759, 21.244]]}}], "notes_on_the_results": {"notes": ["the search could add or remove atoms at the chemical potentials given, as if from a reservoir, and the interface energy includes what that gained; had the two crystals been their only source, with pure elements left over, the same cells would give 1.33 J/m², or less if those elements reacted in turn"]}, "run_times": ["structure search with the learned potential PET-MAD, 2 runs (162 to 175 atoms): 876 to 1,082 s each on 16 vCPUs (AMD EPYC).", "r²SCAN relaxation in our DFT code, 2 runs (162 to 175 atoms): 240 to 550 s each on 16 vCPUs (AMD EPYC).", "r²SCAN single point in our DFT code (175 atoms): 1,338 s on 16 vCPUs (AMD EPYC).", "r²SCAN single point in our DFT code (162 atoms): 479 s on 16 vCPUs (Intel Xeon)."]}